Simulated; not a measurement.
{"formula": "FeV4O12", "space_group": "P1", "property": "electric field gradients and quadrupole couplings", "method": {"name": "r²SCAN+U (U = 2.5 eV on Fe and 1 eV on V)", "program": "dft", "known_error": "In our tests on 74 crystals, none a known magnet or with a U, 83 quadrupole couplings lay typically 10% from the measured ones, but small ones can be far off, and in four salts with nearly degenerate d orbitals Fe's Mössbauer splittings were mostly 1.6 to 3 times too large."}, "notes": ["The gradients are for atoms at rest. Vzz is the tensor's principal value of largest size. A coupling is the size of eQVzz/h, for the isotope's tabulated quadrupole moment Q (Stone, IAEA, INDC(NDS)-0833, 2021). A site's number counts its element's sites in the structure's order.", "The gradients are those of the magnetic state, whose order, uneven filling of the orbitals or slight distortion can give a site a gradient or an asymmetry that the structure's symmetry forbids. Where it makes a site's atoms differ, the largest is given. An NQR line leaves out the hyperfine field of that order, which would split it.", "The remaining notes are on the crystal's structure and ground state.", "In our tests on oxides, the gap in r²SCAN with a U missed measured ones by 0.5 eV on average, and was about as often too wide as too narrow.", "r²SCAN+U can choose the wrong magnetic order, or give one to a crystal that really has none."], "caution": "Some of these results are doubtful; see the notes after them.", "structure": {"cell": {"a": 5.928, "b": 6.534, "c": 6.576, "alpha": 78.13, "beta": 75.54, "gamma": 76.09}, "sites": [["Fe", "1a", 0, 0, 0], ["V", "1a", 0.0004, 0.5611, 0.8425], ["V", "1a", 0.4724, 0.2769, 0.2828], ["V", "1a", 0.4749, 0.774, 0.6828], ["V", "1a", 0.9473, 0.1603, 0.4636], ["O", "1a", 0.0251, 0.3038, 0.9478], ["O", "1a", 0.0264, 0.9817, 0.298], ["O", "1a", 0.1632, 0.316, 0.4137], ["O", "1a", 0.2757, 0.6103, 0.6787], ["O", "1a", 0.3385, 0.9061, 0.8857], ["O", "1a", 0.47, 0.4679, 0.0849], ["O", "1a", 0.4905, 0.9541, 0.4655], ["O", "1a", 0.6281, 0.0921, 0.1049], ["O", "1a", 0.6698, 0.3215, 0.4233], ["O", "1a", 0.7684, 0.633, 0.7003], ["O", "1a", 0.9203, 0.037, 0.714], ["O", "1a", 0.9436, 0.7039, 0.0376]], "relaxed_in": "r²SCAN+U (U = 2.5 eV on Fe and 1 eV on V)", "starting_structure": "a calculated one from the Materials Project"}, "values": {"sites": {"Fe": {"Vzz_1e21_V_per_m2": 2.22, "asymmetry": 0.77}, "V1": {"Vzz_1e21_V_per_m2": -2.43, "asymmetry": 0.84, "Vzz_axis": "at 43° to its shortest bond (to O)", "isotope": "51V", "quadrupole_coupling_size_MHz": 3.06, "highest_NQR_line_MHz": 0.606}, "V2": {"Vzz_1e21_V_per_m2": 6.03, "asymmetry": 0.65, "Vzz_axis": "at 77° to its shortest bond (to O)", "isotope": "51V", "quadrupole_coupling_size_MHz": 7.59, "highest_NQR_line_MHz": 1.55}, "V3": {"Vzz_1e21_V_per_m2": 3.13, "asymmetry": 0.61, "Vzz_axis": "at 88° to its shortest bond (to O)", "isotope": "51V", "quadrupole_coupling_size_MHz": 3.93, "highest_NQR_line_MHz": 0.81}, "V4": {"Vzz_1e21_V_per_m2": -2.91, "asymmetry": 0.57, "Vzz_axis": "along c", "isotope": "51V", "quadrupole_coupling_size_MHz": 3.66, "highest_NQR_line_MHz": 0.757}, "O1": {"Vzz_1e21_V_per_m2": 4.17, "asymmetry": 0.55, "isotope": "17O", "quadrupole_coupling_size_MHz": 2.58, "highest_NQR_line_MHz": 0.736}, "O2": {"Vzz_1e21_V_per_m2": 3.48, "asymmetry": 0.75, "isotope": "17O", "quadrupole_coupling_size_MHz": 2.15, "highest_NQR_line_MHz": 0.593}, "O3": {"Vzz_1e21_V_per_m2": 3.81, "asymmetry": 0.85, "isotope": "17O", "quadrupole_coupling_size_MHz": 2.36, "highest_NQR_line_MHz": 0.639}, "O4": {"Vzz_1e21_V_per_m2": 4.0, "asymmetry": 0.21, "isotope": "17O", "quadrupole_coupling_size_MHz": 2.48, "highest_NQR_line_MHz": 0.736}, "O5": {"Vzz_1e21_V_per_m2": -3.94, "asymmetry": 0.97, "isotope": "17O", "quadrupole_coupling_size_MHz": 2.44, "highest_NQR_line_MHz": 0.648}, "O6": {"Vzz_1e21_V_per_m2": 6.59, "asymmetry": 0.31, "isotope": "17O", "quadrupole_coupling_size_MHz": 4.08, "highest_NQR_line_MHz": 1.2}, "O7": {"Vzz_1e21_V_per_m2": 3.63, "asymmetry": 0.51, "isotope": "17O", "quadrupole_coupling_size_MHz": 2.25, "highest_NQR_line_MHz": 0.644}, "O8": {"Vzz_1e21_V_per_m2": 16.1, "asymmetry": 0.43, "isotope": "17O", "quadrupole_coupling_size_MHz": 9.99, "highest_NQR_line_MHz": 2.9}, "O9": {"Vzz_1e21_V_per_m2": 3.95, "asymmetry": 0.87, "isotope": "17O", "quadrupole_coupling_size_MHz": 2.44, "highest_NQR_line_MHz": 0.66}, "O10": {"Vzz_1e21_V_per_m2": 4.32, "asymmetry": 0.19, "isotope": "17O", "quadrupole_coupling_size_MHz": 2.67, "highest_NQR_line_MHz": 0.796}, "O11": {"Vzz_1e21_V_per_m2": 3.8, "asymmetry": 0.65, "isotope": "17O", "quadrupole_coupling_size_MHz": 2.35, "highest_NQR_line_MHz": 0.659}, "O12": {"Vzz_1e21_V_per_m2": 3.35, "asymmetry": 0.71, "isotope": "17O", "quadrupole_coupling_size_MHz": 2.07, "highest_NQR_line_MHz": 0.575}}}, "ground_state": {"method": "r²SCAN+U", "program": "dft", "energy_above_hull_meV_per_atom": 107, "magnetic_order": "antiferromagnetic", "kind_of_order_is_decided_in_this_method": false}, "notes_on_the_results": {"notes": ["By Löwdin's projections, V2's d orbitals hold 3.20 electrons, and dxy + dx²−y² − (dxz + dyz)/2 − dz² is +0.15, with z along the axis of Vzz; V3's d orbitals hold 3.20 electrons, and dxy + dx²−y² − (dxz + dyz)/2 − dz² is +0.10, with z along the axis of Vzz; V4's d orbitals hold 3.21 electrons, and dxy + dx²−y² − (dxz + dyz)/2 − dz² is −0.15, with z along the axis of Vzz. These counts move charge from anions to cations, so they compare only between sites with like neighbours, and to about 0.03 electron. A positive imbalance makes Vzz more positive, but uneven p orbitals, which aren't counted, often outweigh it.", "Where the asymmetry is near 1, Vzz's sign and axis say little.", "The remaining notes are on the crystal's structure and ground state.", "The crystal's relaxation began in space group C2 with 17 atoms in the primitive cell, and didn't keep that symmetry."]}, "run_times": {"this_property": ["r²SCAN+U single point with electric field gradients (34 atoms, 192 k-points, spin-polarised): 7.5 min on 16 vCPUs (AMD EPYC).", "r²SCAN+U single point (34 atoms, 192 k-points, spin-polarised): 7.7 min on 16 vCPUs (AMD EPYC).", "Together these used 4.1 vCPU-hours."]}}